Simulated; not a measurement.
{"formula": "BaAg2In2", "space_group": "C2/c", "property": "Bader charges", "method": {"name": "r²SCAN, with Bader's analysis of the density", "program": "our DFT code", "known_error": "In our tests on over 100 crystals, our DFT code's and VASP's mean charges of an element differed by 0.01 e in the median, and by about 0.3 e at most, in perchlorates, where our DFT code's match a calculation with all the electrons."}, "notes": ["A Bader charge is not an oxidation state: in a salt it's usually smaller, and in an alloy it also counts how the atoms share the space.", "Our own script averages the atoms' charges, and gives any maximum of the density on a bond between two like atoms of a non-metal or metalloid to those atoms.", "Electrons between the atoms, as in an electride, count as an atom's unless the density has a maximum there."], "caution": "The crystal's structure or ground state is in some doubt; see the notes after the results.", "values": {"mean_charges_e": {"Ba": 1.28, "Ag": -0.55, "In": -0.09}, "mean_basin_volumes_Å3": {"Ba": 29.4, "Ag": 24.7, "In": 29.9}}, "structure": {"cell": {"a": 12.43, "b": 6.156, "c": 9.039, "beta": 126.67}, "sites": [["Ba", "4e", 0, 0.1199, 0.25], ["Ag", "8f", 0.0745, 0.3816, 0.9488], ["In", "8f", 0.21, 0.37, 0.7781]], "relaxed_in": "r²SCAN", "starting_structure": "a calculated one from the Alexandria database"}, "ground_state": {"method": "r²SCAN", "program": "our DFT code", "energy_above_hull_meV_per_atom": 61, "magnetic_order": "none"}, "notes_on_the_results": {"notes": ["The remaining notes are on the crystal's structure and ground state.", "Another structure of this formula, one built by analogy with a form of BaAu₂In₂, in space group Pnma, lies 31 meV per atom below the crystal."]}, "run_times": {"this_property": ["Our DFT code, r²SCAN single point with Bader charges (10 atoms, 320 k-points): 25 s on 16 vCPUs (Intel Xeon)."]}}